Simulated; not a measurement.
{"formula": "YRh2Sb2", "space_group": "P4/nmm", "property": "orbital make-up of the electronic states", "method": {"name": "r²SCAN, with Löwdin's projections of the states", "program": "our DFT code", "known_error": "In our tests on 61 crystals, our DFT code and VASP agreed within 0.05 eV on a centre and 1 point on a share nine times in ten, but another choice of orbitals often changes a share by 10 to 60% of itself, and typically moves a centre by 0.1 eV, or by 0.3 for an early metal's d and 0.7 for a metal's p."}, "notes": ["Our DFT code projects the states on free atoms' orbitals, made orthogonal by Löwdin's method, and our own script averages over energy, so counts and shares are approximate.", "A shell's centre is the mean energy of the middle 80% of its filled states, over all its element's atoms, and its marks are the means around their 10% and 90% points. Its count includes its share of the bonds, so a formally empty shell has one too.", "Energies are from the Fermi level, and states are counted down to −12 eV, or −17 for Y 4d, Sb 5s and Sb 5p. A shell may have gaps between its marks, so its centre is a mean and needn't be a level. Weight in a distant band can pull a mark far out, and the centre too.", "Densities of states are of both spins, and are converged to about 5%, except beside narrow peaks and in dips. Those at the Fermi level are averaged over about 0.1 eV, so beside a steep edge they take in its tail.", "The rest of the states lies in shells that aren't named, such as most elements' outer s, or in no orbital, as between the atoms. Most metals' empty p shells aren't projected on, so their neighbours' counts and shares take in part of that weight.", "The d shell of Y is wide enough to take in part of the neighbours' states, so its weight in the filled states and at the Fermi level can be too high.", "These states are calculated without spin–orbit coupling, which would split Sb 5p.", "The remaining notes are on the crystal's structure and ground state.", "The magnetic orders were compared without spin–orbit coupling, which is strong on Rh, and can change which is lowest."], "caution": "The crystal's structure or ground state is in some doubt; see the notes after the results.", "values": {"filled_shells": {"Y 4d": {"electrons_per_atom": 2.0, "centre_eV": -2.39, "lower_mark_eV": -7.4, "upper_mark_eV": -0.3}, "Rh 4d": {"electrons_per_atom": 8.5, "centre_eV": -2.86, "lower_mark_eV": -5.0, "upper_mark_eV": -1.2}, "Sb 5s": {"electrons_per_atom": 1.5, "centre_eV": -10.44, "lower_mark_eV": -12.0, "upper_mark_eV": -5.6}, "Sb 5p": {"electrons_per_atom": 3.4, "centre_eV": -4.17, "lower_mark_eV": -6.4, "upper_mark_eV": -1.0}}, "states_at_the_fermi_level_per_eV_per_atom": 0.49, "mean_states_per_eV_per_atom_in_ranges_from_the_fermi_level": {"−1.5 to 0 eV": 0.58, "−0.3 to 0 eV": 0.58, "0 to 0.3 eV": 0.48, "0 to 1.5 eV": 0.42}, "shares_at_the_fermi_level_percent": {"Rh 4d": 43, "Y 4d": 24, "Sb 5p": 23, "Sb 5s": 4, "the rest": 6}, "states_at_the_fermi_level_per_eV_per_atom_of_its_element": {"Y 4d": 0.58, "Rh 4d": 0.52, "Sb 5s": 0.05, "Sb 5p": 0.28}}, "structure": {"origin_choice": 2, "cell": {"a": 4.423, "c": 10.654}, "sites": [["Y", "2c", 0.25, 0.25, 0.2363], ["Rh", "2a", 0.75, 0.25, 0], ["Rh", "2c", 0.25, 0.25, 0.6284], ["Sb", "2b", 0.75, 0.25, 0.5], ["Sb", "2c", 0.25, 0.25, 0.8662]], "relaxed_in": "r²SCAN", "starting_structure": "a calculated one from the Open Quantum Materials Database"}, "ground_state": {"method": "r²SCAN", "program": "our DFT code", "energy_above_hull_meV_per_atom": 94, "magnetic_order": "ferromagnetic", "kind_of_order_is_decided_in_this_method": false}, "notes_on_the_results": {"notes": ["Within 1.5 eV of the Fermi level the density of states, per eV and atom and averaged over about 0.1 eV, is highest (0.78) at the lower end of that range. Within 1.5 eV of the Fermi level it is lowest (0.21) at +1.35 eV.", "The remaining notes are on the crystal's structure and ground state.", "The magnetic order is undecided, since the lowest states are too close to rank with confidence. DFT often gives a metal weak moments that the real one lacks, so this one's may not be real."]}, "run_times": {"this_property": ["Our DFT code, r²SCAN single point with density of states (10 atoms, 256 k-points, 1,575-point k-mesh for the density of states, spin-polarised): 55 s on 16 vCPUs (AMD EPYC)."]}}